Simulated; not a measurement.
{"formula": "Tm5Pt3", "space_group": "P6_3/mcm", "property": "orbital make-up of the electronic states", "method": {"name": "r²SCAN, with Löwdin's projections of the states", "program": "our DFT code", "known_error": "In our tests on 61 crystals, our DFT code and VASP agreed within 0.05 eV on a centre and 1 point on a share nine times in ten, but another choice of orbitals often changes a share by 10 to 60% of itself, and typically moves a centre by 0.1 eV, or by 0.3 for an early metal's d and 0.7 for a metal's p."}, "notes": ["Our DFT code projects the states on free atoms' orbitals, made orthogonal by Löwdin's method, and our own script averages over energy, so counts and shares are approximate.", "A shell's centre is the mean energy of the middle 80% of its filled states, over all its element's atoms, and its marks are the means around their 10% and 90% points. Its count includes its share of the bonds, so a formally empty shell has one too.", "Energies are from the Fermi level, and states are counted down to −12 eV, or −17 for Tm 5d. A shell may have gaps between its marks, so its centre is a mean and needn't be a level. Weight in a distant band can pull a mark far out, and the centre too.", "Densities of states are of both spins, and are converged to about 5%, except beside narrow peaks and in dips. Those at the Fermi level are averaged over about 0.1 eV, so beside a steep edge they take in its tail.", "The rest of the states lies in shells that aren't named, such as most elements' outer s, or in no orbital, as between the atoms. Most metals' empty p shells aren't projected on, so their neighbours' counts and shares take in part of that weight.", "The d shell of Tm is wide enough to take in part of the neighbours' states, so its weight in the filled states and at the Fermi level can be too high.", "These states are calculated without spin–orbit coupling, which would split Pt 5d.", "The remaining notes are on the crystal's structure and ground state.", "A real form can lie above another if it is made at high pressure or temperature. DFT can also misrank two forms, as r²SCAN puts rutile above anatase, and hcp Co above bcc.", "Tm is calculated as trivalent, with its 4f electrons held in the core, so their moment and levels are left out. Its PAW file is pslibrary's, regenerated with an added f projector that was set by agreement with VASP.", "The ground state's values with spin–orbit coupling are our DFT code's without it, plus the changes that VASP finds in r²SCAN, since our DFT code can't add it with our PAW files that hold 4f electrons in the core."], "structure": {"cell": {"a": 8.3, "c": 6.011}, "sites": [["Tm", "4d", "1/3", "2/3", 0], ["Tm", "6g", 0.2465, 0, 0.25], ["Pt", "6g", 0.6049, 0, 0.25]], "relaxed_in": "r²SCAN", "starting_structure": "a calculated one from the Materials Project"}, "values": {"filled_shells": {"Tm 5d": {"electrons_per_atom": 2.1, "centre_eV": -2.52, "lower_mark_eV": -4.9, "upper_mark_eV": -0.3}, "Pt 5d": {"electrons_per_atom": 9.0, "centre_eV": -3.87, "lower_mark_eV": -4.7, "upper_mark_eV": -2.9}}, "states_at_the_fermi_level_per_eV_per_atom": 0.8, "mean_states_per_eV_per_atom_in_ranges_from_the_fermi_level": {"−1.5 to 0 eV": 0.48, "−0.3 to 0 eV": 0.65, "0 to 0.3 eV": 0.87, "0 to 1.5 eV": 0.92}, "shares_at_the_fermi_level_percent": {"Tm 5d": 72, "Pt 5d": 6, "the rest": 22}, "states_at_the_fermi_level_per_eV_per_atom_of_its_element": {"Tm 5d": 0.92, "Pt 5d": 0.14}}, "ground_state": {"method": "r²SCAN", "program": "our DFT code", "energy_above_hull_meV_per_atom": 32, "magnetic_order_without_4f_moments": "none"}, "notes_on_the_results": {"notes": ["Within 1.5 eV of the Fermi level the density of states, per eV and atom and averaged over about 0.1 eV, is highest (1.26) at +0.85 eV. Within 1.5 eV of the Fermi level it is lowest (0.23) at −1.25 eV.", "The remaining notes are on the crystal's structure and ground state.", "The crystal lies 32 meV per atom above another structure of this formula, one from Alexandria in space group P4/ncc."]}, "run_times": {"this_property": ["Our DFT code, r²SCAN single point with density of states (16 atoms, 150 k-points, 891-point k-mesh for the density of states): 29 s on 16 vCPUs (AMD EPYC)."]}}